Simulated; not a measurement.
{"formula": "C14H11Cl3N4O2", "space_group": "P-1", "property": "effective masses", "method": {"name": "r²SCAN+rVV10 without spin–orbit coupling or phonons, as the bare bands' conductivity masses, averaged over each edge's carriers at 300 K", "program": "The DFT code and BoltzTraP2 26.3.1"}, "notes": ["A carrier's mass is the harmonic mean over directions.", "The distance to the next band is the least at one k-point, among the states within 0.1 eV of the edge.", "A density-of-states mass gives the effective density of states at 300 K, and can lie under the conductivity mass where a band isn't parabolic.", "Values are capped at 50 mₑ. A heavier mass is only rough, and the interpolation's noise can make it far too light.", "Coordinates of k are in the reciprocal axes of the conventional cell.", "The remaining notes are on the crystal's structure and ground state.", "In a crystal of molecules, the gap in r²SCAN+rVV10 was typically 35 to 45% narrower than by G₀W₀ in our tests."], "caution": "Some of these results are doubtful; see the notes after them.", "structure": {"cell": {"a": 8.325, "b": 8.498, "c": 11.395, "alpha": 72.43, "beta": 70.25, "gamma": 80.63}, "sites": [["C", "2i", -0.0136, 0.463, 0.3335], ["C", "2i", -0.0107, 0.6125, 0.3579], ["C", "2i", 0.0786, 0.2592, 0.0612], ["C", "2i", 0.0965, 0.9062, 0.7798], ["C", "2i", 0.1314, 0.8786, 0.8947], ["C", "2i", 0.1293, 0.1942, 0.2794], ["C", "2i", 0.1347, 0.3652, 0.2907], ["C", "2i", 0.1448, 0.671, 0.3381], ["C", "2i", 0.1943, 0.0074, 0.661], ["C", "2i", 0.3024, 0.911, 0.023], ["C", "2i", 0.2885, 0.4317, 0.2696], ["C", "2i", 0.2962, 0.5811, 0.2927], ["C", "2i", 0.3712, 0.0411, 0.7908], ["C", "2i", 0.4479, 0.1722, 0.5625], ["H", "2i", 0.0599, 0.1175, 0.3735], ["H", "2i", 0.1298, 0.3215, 0.6034], ["H", "2i", 0.1487, 0.7865, 0.3589], ["H", "2i", 0.1859, 0.8757, 0.1018], ["H", "2i", 0.2584, 0.1367, 0.2506], ["H", "2i", 0.3498, 1.0195, 0.0281], ["H", "2i", 0.4004, 0.8092, 0.0295], ["H", "2i", 0.4183, 0.6278, 0.2742], ["H", "2i", 0.4086, 0.1782, 0.4796], ["H", "2i", 0.4423, 0.2962, 0.5739], ["H", "2i", 0.4218, 0.8828, 0.4494], ["O", "2i", 0.17, 0.0419, 0.5551], ["O", "2i", 0.4976, 0.0964, 0.7917], ["N", "2i", 0.0224, 0.7763, 0.9943], ["N", "2i", 0.0416, 0.1864, 0.1896], ["N", "2i", 0.2638, 0.9469, 0.9019], ["N", "2i", 0.3307, 0.0701, 0.6766], ["Cl", "2i", 0.2128, 0.6044, 0.6379], ["Cl", "2i", 0.2429, 0.3832, 0.9795], ["Cl", "2i", 0.4836, 0.3264, 0.2109]], "relaxed_in": "r²SCAN+rVV10", "starting_structure": "a measured one from the Crystallography Open Database"}, "values": {"electron_mass_mₑ": 13, "electron_masses_by_direction_mₑ": {"at 16° from [10−1]": 10, "at 19° from b": 12, "at 5° from [1−11]": 21}, "electron_density_of_states_mass_mₑ": 6.7, "effective_density_of_conduction_states_at_300_K_per_cm3": 4.4e+20, "conduction_bottom_at": "zone-boundary point k = (0.5, 0, 0)", "distance_to_the_next_conduction_band_eV": 0.01, "hole_mass_mₑ": 10, "hole_masses_by_direction_mₑ": {"at 2° from a": 3.8, "at 18° from the normal to the ab plane": 47, "at 3° from the normal to the ac plane": "over 50"}, "hole_density_of_states_mass_mₑ": 12, "effective_density_of_valence_states_at_300_K_per_cm3": 1e+21, "valence_top_at": "near k = (0.09, 0.4, −0.31)", "distance_to_the_next_valence_band_eV": 0.0}, "ground_state": {"method": "r²SCAN+rVV10", "program": "dft", "energy_above_hull_meV_per_atom": 285, "magnetic_order": "none"}, "notes_on_the_results": {"notes": ["Holes, whose edge lies at a point near k = (0.09, 0.4, −0.31): 3.76 mₑ at 2° from a, 47.2 at 18° from the normal to the ab plane and 180 at 3° from the normal to the ac plane, with a harmonic mean of 10.3. Their density-of-states mass, with all bands and valleys, is 12.0 mₑ. At the edge's own wavevector, the next band lies 0.05 eV lower. Among the states within 0.1 eV of the edge, that vertical distance falls to zero.", "HSE06 puts the valence top at zone-boundary point k = (0, 0.5, 0.5), so the holes' masses may differ from these.", "The remaining notes are on the crystal's structure and ground state.", "Its volume ends 6% smaller than in the measured structure from which it began. The calculation leaves out thermal and zero-point expansion."], "on_the_method": {"known_error": "We have no test on crystals of molecules or on bands as narrow as its electrons' and holes', whose masses depend strongly on the functional, and whose real carriers often hop as small polarons."}}, "run_times": {"this_property": ["r²SCAN+rVV10 single point with band energies, 6 runs (68 atoms, 18 k-points): from 14 s (bands at 1 k-point) to 2.4 min (bands at 320 k-points) on 16 vCPUs, summing to 7.4 min.", "BoltzTraP2, band interpolation and Boltzmann transport (68 atoms, 6 bands, 369 irreducible k-points): 4 s on 4 vCPUs (AMD EPYC).", "Together these used 2.0 vCPU-hours."]}}